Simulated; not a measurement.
{"formula": "Mg6ZnIn3", "space_group": "P2_1/m", "property": "electric field gradients and quadrupole couplings", "method": {"name": "r²SCAN", "program": "dft", "known_error": "In our tests on 74 crystals, 83 quadrupole couplings of various elements lay typically 10% from the measured ones, and within 25% four times in five, though small ones can be far off."}, "notes": ["The gradients are for atoms at rest. Vzz is the tensor's principal value of largest size. A coupling is the size of eQVzz/h, for the isotope's tabulated quadrupole moment Q (Stone, IAEA, INDC(NDS)-0833, 2021). A site's number counts its element's sites in the structure's order.", "Spin–orbit coupling is left out, which can move the gradients at and beside In. In our tests it moved some heavy elements' by next to nothing, and Bi's in Bi₂Se₃ by over half."], "caution": "Some of these results are doubtful; see the notes after them.", "values": {"sites": {"Mg1": {"Vzz_1e21_V_per_m2": 0.21, "asymmetry": 0.68, "isotope": "25Mg", "quadrupole_coupling_size_MHz": 1.02, "highest_NQR_line_MHz": 0.285}, "Mg2": {"Vzz_1e21_V_per_m2": 0.22, "asymmetry": 0.8, "isotope": "25Mg", "quadrupole_coupling_size_MHz": 1.06, "highest_NQR_line_MHz": 0.29}, "Mg3": {"Vzz_1e21_V_per_m2": 0.18, "asymmetry": 0.94, "isotope": "25Mg", "quadrupole_coupling_size_MHz": 0.882, "highest_NQR_line_MHz": 0.236}, "Mg4": {"Vzz_1e21_V_per_m2": -0.35, "asymmetry": 0.27, "isotope": "25Mg", "quadrupole_coupling_size_MHz": 1.7, "highest_NQR_line_MHz": 0.503}, "Mg5": {"Vzz_1e21_V_per_m2": -0.33, "asymmetry": 0.41, "isotope": "25Mg", "quadrupole_coupling_size_MHz": 1.57, "highest_NQR_line_MHz": 0.456}, "Mg6": {"Vzz_1e21_V_per_m2": 0.25, "asymmetry": 0.47, "isotope": "25Mg", "quadrupole_coupling_size_MHz": 1.2, "highest_NQR_line_MHz": 0.346}, "Zn": {"Vzz_1e21_V_per_m2": 1.3, "asymmetry": 0.81, "isotope": "67Zn", "quadrupole_coupling_size_MHz": 3.83, "highest_NQR_line_MHz": 1.05}, "In1": {"Vzz_1e21_V_per_m2": -4.36, "asymmetry": 0.34, "Vzz_axis": "at 27° to its shortest bond (to Mg)", "isotope": "115In", "quadrupole_coupling_size_MHz": 81.5, "highest_NQR_line_MHz": 13.4}, "In2": {"Vzz_1e21_V_per_m2": 2.08, "asymmetry": 0.84, "Vzz_axis": "at 31° to its shortest bond (to Mg)", "isotope": "115In", "quadrupole_coupling_size_MHz": 38.9, "highest_NQR_line_MHz": 6.1}, "In3": {"Vzz_1e21_V_per_m2": 3.34, "asymmetry": 0.8, "Vzz_axis": "along b", "isotope": "115In", "quadrupole_coupling_size_MHz": 62.4, "highest_NQR_line_MHz": 9.84}}}, "structure": {"cell": {"a": 8.321, "b": 5.116, "c": 10.994, "beta": 112.94}, "sites": [["Mg", "2e", 0.0353, 0.25, 0.4291], ["Mg", "2e", 0.2585, 0.25, 0.0237], ["Mg", "2e", 0.3422, 0.25, 0.333], ["Mg", "2e", 0.429, 0.25, 0.6425], ["Mg", "2e", 0.6362, 0.25, 0.2072], ["Mg", "2e", 0.8221, 0.25, 0.8323], ["Zn", "2e", 0.5379, 0.25, 0.9254], ["In", "2e", 0.1265, 0.25, 0.7293], ["In", "2e", 0.7242, 0.25, 0.5239], ["In", "2e", 0.953, 0.25, 0.1267]], "relaxed_in": "r²SCAN", "starting_structure": "a calculated one from the Alexandria database"}, "ground_state": {"method": "r²SCAN", "program": "dft", "energy_above_hull_meV_per_atom": 49, "magnetic_order": "none"}, "notes_on_the_results": {"notes": ["At In1, a coarser mesh of k-points changes the gradient by 9%.", "At In2, a coarser mesh of k-points changes the gradient by 18%.", "At In3, a coarser mesh of k-points changes the gradient by 9%.", "By Löwdin's projections, In1's p orbital along the axis of Vzz holds 1.06 electrons, and the two across it 0.97 each on average; In2's p orbital along the axis of Vzz holds 1.04 electrons, and the two across it 1.18 each on average; In3's p orbital along the axis of Vzz holds 0.92 electrons, and the two across it 1.11 each on average. These counts move charge from anions to cations, so they compare only between sites with like neighbours, and to about 0.03 electron. In our tests an imbalance of under 0.2 electron followed the gradient poorly.", "At Mg1, Mg2, Mg3, Mg4, Mg5, Mg6 and Zn, a coarser mesh of k-points may change the gradient by up to a quarter, or by 0.04 × 10²¹ V/m² where it is small.", "Where the asymmetry is near 1, Vzz's sign and axis say little."]}, "run_times": {"this_property": ["r²SCAN single point with electric field gradients, 2 runs (20 atoms): 13 s (200 k-points) and 24 s (462 k-points) on 16 vCPUs (AMD EPYC).", "r²SCAN single point (20 atoms, 200 k-points): 43 s on 16 vCPUs (Intel Xeon).", "Together these used 21 vCPU-minutes."]}}